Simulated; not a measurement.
{"formula": "Cu2CdSnTe3S", "space_group": "Cm", "property": "refractive index and optical absorption", "method": {"name": "r²SCAN+rVV10 by independent particles, moved to HSE06's gap, without excitons, local fields, phonons or spin–orbit coupling", "program": "dft", "known_error": "In our tests on 54 crystals with direct gaps over 1.2 eV, it missed the refractive index measured below the gap by 3% on average, while Abbe numbers were about a quarter too high, and absorption near the edge was often only half the measured."}, "notes": ["The onsets share the error of HSE06's gap. In our tests on 80 compounds of Cu or Ag, HSE06 missed the measured gap by 0.35 eV on average, and was usually too narrow.", "The remaining notes are on the crystal's structure and ground state.", "The ground state's two gaps alone don't show whether spin–orbit coupling has inverted the bands.", "r²SCAN+rVV10 puts Cu's and Ag's filled d levels too high, so such a compound's gap is typically 0.6 to 1.1 eV too narrow, and can close."], "caution": "Some of these results are doubtful; see the notes after them.", "structure": {"cell": {"a": 8.544, "b": 8.569, "c": 7.3, "beta": 125.2}, "sites": [["Cu", "4b", 0, 0.2241, 0], ["Cd", "2a", 0.4687, 0, 0.4588], ["Sn", "2a", 0.0053, 0, 0.4693], ["Te", "2a", 0.6062, 0, 0.1873], ["Te", "4b", 0.1336, 0.25, 0.763], ["S", "2a", 0.101, 0, 0.2046]], "relaxed_in": "r²SCAN+rVV10", "starting_structure": "a calculated one from the Open Quantum Materials Database"}, "values": {"refractive_index_at_long_wavelengths": 3.35, "electronic_permittivity": 11.2, "refractive_index_at_589_nm": 3.07, "refractive_index_at_589_nm_by_polarisation": {"at 12° from c": 2.96, "at 47° from a": 3.14, "along b": 3.11}, "birefringence_at_long_wavelengths": 0.281, "birefringence_at_589_nm": 0.179, "abbe_number": null, "onset_of_direct_absorption_at_1_per_μm_eV": 0.8, "onset_above_band_gap_eV": 0.07, "onset_of_direct_absorption_at_10_per_μm_eV": 1.58, "direct_absorption_at_589_nm_per_μm": 29, "efficiency_of_an_ideal_solar_cell_0.5_μm_thick_by_direct_absorption_percent": 22.9}, "ground_state": {"method": "r²SCAN+rVV10", "program": "dft", "energy_above_hull_meV_per_atom": 32, "magnetic_order": "none"}, "notes_on_the_results": {"notes": ["Every transition is moved up by 0.53 eV, which makes the least direct gap 0.74 eV, as in HSE06. That is also its band gap, to within 0.02 eV.", "The transition across r²SCAN+rVV10's least direct gap, at Γ, is allowed: its Kane energy 2|p|²/m is 1.18 eV, as a mean over polarisations. Another strong transition lies only 0.11 eV higher, and isn't counted.", "Some polarisation reaches 1 per μm at 0.74 eV, and at 0.85 eV all of them do, a spread of 0.10 eV. The first polarisation lies nearly perpendicular to the bc plane and the last at 5° from c, 88° apart.", "Up to 8 eV, the mean ε₂, smoothed, has peaks of 8.9 at 1.9 eV and 11 at 4.3 eV.", "Light of 589 nm lies above the direct gap, so the index there is the real part of a complex one, which we haven't tested and which can change fast with the wavelength. The mean index doesn't rise from 656 nm to 486, where it is 3.55 and 2.84, so it has no Abbe number.", "Sunlight (AM1.5G) offers 59.1 mA/cm² above the band gap of 0.73 eV, of which a film 500 nm thick on a mirror, with no reflection at its front, absorbs 55.4. With only the radiative loss of a perfect absorber with that gap, a film's efficiency would be 22.9%. That is as uncertain as the absorption near the edge.", "The shift exceeds the gap that it corrects, so the strength of the absorption near the edge is uncertain. If p, d or f levels of Te form a band edge, spin–orbit coupling mixes them, which can shrink the spread between polarisations.", "Spin–orbit coupling, which is left out, narrows the least direct gap by 0.13 eV, and may move the onsets by as much."]}, "run_times": {"this_property": ["HSE06 single point with band energies, 2 runs (8 atoms, 75 k-points): 33 s (bands at 3 k-points) and 54 s (bands at 5 k-points) on 16 vCPUs.", "HSE06 single point (8 atoms, 75 k-points): 97 s on 16 vCPUs (Intel Xeon).", "r²SCAN+rVV10 single point with independent-particle optics, 2 runs (8 atoms, 147 k-points): 39 s (1 k-point for the optics, 11 empty bands) and 17 min (40 empty bands) on 4 vCPUs (AMD EPYC).", "Together these used 2.0 vCPU-hours."]}}